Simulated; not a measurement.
{"series": "A film of a polar (Pca2₁) fluorite-type crystal (001), 8 cation planes thick, at the polar bulk's lattice, between Ta-ended TaN(111) electrodes", "what_changes": "the film", "about": "These values are gathered from the members' own records, and the series may have further members that aren't given here. A pair of members is compared in the methods that have both. The methods disagree on it if two put it in opposite orders, each by more than any stated margin, and it's otherwise too close to tell if one is within that margin. Signs are counted likewise. A percentage is null where the mean size is within the margin. Agreement between methods doesn't show that they're right.", "quantities": [{"quantity": "the electron barrier at the top electrode, with the polarisation pointing towards it, with HSE06's band edges, in eV", "methods_and_checks": ["Each is a shorted, periodic stack at 0 K, relaxed in r²SCAN+rVV10 in VASP from one domain, with interfaces that the learned potential PET-MAD proposed. The other methods are single points on that structure. The electrodes are strained onto the film, by amounts and in cells that can differ between members. An alloy is one ordered arrangement. A stack with an electrode of pure Fe, Co or Ni has collinear spin, and any other has no spin, even if it's magnetic. A barrier is the distance from the Fermi level to the film's band edge, extrapolated to its outermost cations along the straight line of the electrostatic potential at its middle's atoms, whose slope is the field. In a polar (001) fluorite that line is fitted with a tail from each face, which falls to 31% a plane, so its field is the one that the middle would have without the faces' distortions. The values with HSE06's edges are r²SCAN+rVV10's, moved by HSE06's shift of the edge in the film's bulk, so for one bulk their changes are r²SCAN+rVV10's own. These ideal interfaces miss our marks against measured ones, which are rough, oxidised and full of defects. Our 52 barriers with HSE06's edges are a mean of 0.6 eV (28%) off, counting three that we couldn't calculate as wholly wrong, and their changes between electrodes 0.47 eV (94%), with 71% of signs right. In GaN the Fermi level always came out too near the valence band, by up to 1.2 eV. In our own tests, HSE06 in the whole stack differed from its edges alone by a mean of 0.15 eV, and by up to 0.7 (25%). An electrode twice as thick moved two stacks' barriers by up to 0.07 eV (3%), and Quantum ESPRESSO matched VASP's PBEsol barriers to a mean of 0.01 eV (under 1%). Faces of nearly the same energy can have very different barriers, and the search can miss a lower one. Between HfO₂, Hf₀.₅Zr₀.₅O₂ and ZrO₂ on one electrode, beyond the usual shift between those films, 30% of the barriers differed by over 0.25 eV (14% of their mean), and the worst by 2.5 eV, which can reverse the change on switching. So such a difference may come from the face that was found, and not from the film or electrode."], "members": [{"member": "HfO₂", "note": "Its cell has 79 Å², with an electrode strained by up to 3%. It has doubts on a distorted electrode.", "HSE06's edges on r²SCAN+rVV10's line-up": 2.47}, {"member": "Hf₀.₅Zr₀.₅O₂", "note": "Its cell has 79 Å², with an electrode strained by up to 3%. It has doubts on a distorted electrode.", "HSE06's edges on r²SCAN+rVV10's line-up": 2.27}, {"member": "ZrO₂", "note": "Its cell has 80 Å², with an electrode strained by up to 2%. It has doubts on a distorted electrode.", "HSE06's edges on r²SCAN+rVV10's line-up": 2.0}]}, {"quantity": "the electron barrier at the top electrode, with the polarisation pointing towards it, in eV", "methods_and_checks": ["Each is a shorted, periodic stack at 0 K, relaxed in r²SCAN+rVV10 in VASP from one domain, with interfaces that the learned potential PET-MAD proposed. The other methods are single points on that structure. The electrodes are strained onto the film, by amounts and in cells that can differ between members. An alloy is one ordered arrangement. A stack with an electrode of pure Fe, Co or Ni has collinear spin, and any other has no spin, even if it's magnetic. A barrier is the distance from the Fermi level to the film's band edge, extrapolated to its outermost cations along the straight line of the electrostatic potential at its middle's atoms, whose slope is the field. In a polar (001) fluorite that line is fitted with a tail from each face, which falls to 31% a plane, so its field is the one that the middle would have without the faces' distortions. These ideal interfaces miss our marks against measured ones, which are rough, oxidised and full of defects. Our 52 barriers with HSE06's edges are a mean of 0.6 eV (28%) off, counting three that we couldn't calculate as wholly wrong, and their changes between electrodes 0.47 eV (94%), with 71% of signs right. In GaN the Fermi level always came out too near the valence band, by up to 1.2 eV. In our own tests, HSE06 in the whole stack differed from its edges alone by a mean of 0.15 eV, and by up to 0.7 (25%). An electrode twice as thick moved two stacks' barriers by up to 0.07 eV (3%), and Quantum ESPRESSO matched VASP's PBEsol barriers to a mean of 0.01 eV (under 1%). Faces of nearly the same energy can have very different barriers, and the search can miss a lower one. Between HfO₂, Hf₀.₅Zr₀.₅O₂ and ZrO₂ on one electrode, beyond the usual shift between those films, 30% of the barriers differed by over 0.25 eV (14% of their mean), and the worst by 2.5 eV, which can reverse the change on switching. So such a difference may come from the face that was found, and not from the film or electrode."], "members": [{"member": "HfO₂", "note": "Its cell has 79 Å², with an electrode strained by up to 3%. It has doubts on a distorted electrode.", "r²SCAN+rVV10": 2.05, "PBEsol": 1.79, "LDA": 1.73, "RPBE": 1.91, "TASK": 2.5}, {"member": "Hf₀.₅Zr₀.₅O₂", "note": "Its cell has 79 Å², with an electrode strained by up to 3%. It has doubts on a distorted electrode.", "r²SCAN+rVV10": 1.85, "PBEsol": 1.59, "LDA": 1.55, "RPBE": 1.67, "TASK": 2.2}, {"member": "ZrO₂", "note": "Its cell has 80 Å², with an electrode strained by up to 2%. It has doubts on a distorted electrode.", "r²SCAN+rVV10": 1.59, "PBEsol": 1.35, "LDA": 1.32, "RPBE": 1.42, "TASK": 1.89}], "agreement": {"margin": 0.05, "all methods": {"on_each_member's_sign": {"agree": 3, "disagree": 0}, "on_each_pair's_order": {"agree": 3, "disagree": 0}}, "PBEsol against r²SCAN+rVV10": {"on_each_member's_sign": {"agree": 3, "disagree": 0}, "on_each_pair's_order": {"agree": 3, "disagree": 0}, "mean_difference": -0.253, "mean_absolute_difference_as_percent_of_the_mean_size": 13.8, "mean_absolute_difference_in_changes_between_members_as_percent_of_their_mean_size": 4.3}, "LDA against r²SCAN+rVV10": {"on_each_member's_sign": {"agree": 3, "disagree": 0}, "on_each_pair's_order": {"agree": 3, "disagree": 0}, "mean_difference": -0.297, "mean_absolute_difference_as_percent_of_the_mean_size": 16.2, "mean_absolute_difference_in_changes_between_members_as_percent_of_their_mean_size": 10.9}, "RPBE against r²SCAN+rVV10": {"on_each_member's_sign": {"agree": 3, "disagree": 0}, "on_each_pair's_order": {"agree": 3, "disagree": 0}, "mean_difference": -0.163, "mean_absolute_difference_as_percent_of_the_mean_size": 8.9, "mean_absolute_difference_in_changes_between_members_as_percent_of_their_mean_size": 8.7}, "TASK against r²SCAN+rVV10": {"on_each_member's_sign": {"agree": 3, "disagree": 0}, "on_each_pair's_order": {"agree": 3, "disagree": 0}, "mean_difference": 0.367, "mean_absolute_difference_as_percent_of_the_mean_size": 20.0, "mean_absolute_difference_in_changes_between_members_as_percent_of_their_mean_size": 32.6}}}, {"quantity": "the electron barrier at the top electrode, with the polarisation pointing away from it, with HSE06's band edges, in eV", "methods_and_checks": ["Each is a shorted, periodic stack at 0 K, relaxed in r²SCAN+rVV10 in VASP from one domain, with interfaces that the learned potential PET-MAD proposed. The other methods are single points on that structure. The electrodes are strained onto the film, by amounts and in cells that can differ between members. An alloy is one ordered arrangement. A stack with an electrode of pure Fe, Co or Ni has collinear spin, and any other has no spin, even if it's magnetic. A barrier is the distance from the Fermi level to the film's band edge, extrapolated to its outermost cations along the straight line of the electrostatic potential at its middle's atoms, whose slope is the field. In a polar (001) fluorite that line is fitted with a tail from each face, which falls to 31% a plane, so its field is the one that the middle would have without the faces' distortions. The values with HSE06's edges are r²SCAN+rVV10's, moved by HSE06's shift of the edge in the film's bulk, so for one bulk their changes are r²SCAN+rVV10's own. These ideal interfaces miss our marks against measured ones, which are rough, oxidised and full of defects. Our 52 barriers with HSE06's edges are a mean of 0.6 eV (28%) off, counting three that we couldn't calculate as wholly wrong, and their changes between electrodes 0.47 eV (94%), with 71% of signs right. In GaN the Fermi level always came out too near the valence band, by up to 1.2 eV. In our own tests, HSE06 in the whole stack differed from its edges alone by a mean of 0.15 eV, and by up to 0.7 (25%). An electrode twice as thick moved two stacks' barriers by up to 0.07 eV (3%), and Quantum ESPRESSO matched VASP's PBEsol barriers to a mean of 0.01 eV (under 1%). Faces of nearly the same energy can have very different barriers, and the search can miss a lower one. Between HfO₂, Hf₀.₅Zr₀.₅O₂ and ZrO₂ on one electrode, beyond the usual shift between those films, 30% of the barriers differed by over 0.25 eV (14% of their mean), and the worst by 2.5 eV, which can reverse the change on switching. So such a difference may come from the face that was found, and not from the film or electrode."], "members": [{"member": "HfO₂", "note": "Its cell has 79 Å², with an electrode strained by up to 3%. It has doubts on a distorted electrode.", "HSE06's edges on r²SCAN+rVV10's line-up": 1.62}, {"member": "Hf₀.₅Zr₀.₅O₂", "note": "Its cell has 79 Å², with an electrode strained by up to 3%. It has doubts on a distorted electrode.", "HSE06's edges on r²SCAN+rVV10's line-up": 1.44}, {"member": "ZrO₂", "note": "Its cell has 80 Å², with an electrode strained by up to 2%. It has doubts on a distorted electrode.", "HSE06's edges on r²SCAN+rVV10's line-up": 1.24}]}, {"quantity": "the electron barrier at the top electrode, with the polarisation pointing away from it, in eV", "methods_and_checks": ["Each is a shorted, periodic stack at 0 K, relaxed in r²SCAN+rVV10 in VASP from one domain, with interfaces that the learned potential PET-MAD proposed. The other methods are single points on that structure. The electrodes are strained onto the film, by amounts and in cells that can differ between members. An alloy is one ordered arrangement. A stack with an electrode of pure Fe, Co or Ni has collinear spin, and any other has no spin, even if it's magnetic. A barrier is the distance from the Fermi level to the film's band edge, extrapolated to its outermost cations along the straight line of the electrostatic potential at its middle's atoms, whose slope is the field. In a polar (001) fluorite that line is fitted with a tail from each face, which falls to 31% a plane, so its field is the one that the middle would have without the faces' distortions. These ideal interfaces miss our marks against measured ones, which are rough, oxidised and full of defects. Our 52 barriers with HSE06's edges are a mean of 0.6 eV (28%) off, counting three that we couldn't calculate as wholly wrong, and their changes between electrodes 0.47 eV (94%), with 71% of signs right. In GaN the Fermi level always came out too near the valence band, by up to 1.2 eV. In our own tests, HSE06 in the whole stack differed from its edges alone by a mean of 0.15 eV, and by up to 0.7 (25%). An electrode twice as thick moved two stacks' barriers by up to 0.07 eV (3%), and Quantum ESPRESSO matched VASP's PBEsol barriers to a mean of 0.01 eV (under 1%). Faces of nearly the same energy can have very different barriers, and the search can miss a lower one. Between HfO₂, Hf₀.₅Zr₀.₅O₂ and ZrO₂ on one electrode, beyond the usual shift between those films, 30% of the barriers differed by over 0.25 eV (14% of their mean), and the worst by 2.5 eV, which can reverse the change on switching. So such a difference may come from the face that was found, and not from the film or electrode."], "members": [{"member": "HfO₂", "note": "Its cell has 79 Å², with an electrode strained by up to 3%. It has doubts on a distorted electrode.", "r²SCAN+rVV10": 1.2, "PBEsol": 1.0, "LDA": 0.94, "RPBE": 1.1, "TASK": 1.58}, {"member": "Hf₀.₅Zr₀.₅O₂", "note": "Its cell has 79 Å², with an electrode strained by up to 3%. It has doubts on a distorted electrode.", "r²SCAN+rVV10": 1.02, "PBEsol": 0.83, "LDA": 0.79, "RPBE": 0.88, "TASK": 1.27}, {"member": "ZrO₂", "note": "Its cell has 80 Å², with an electrode strained by up to 2%. It has doubts on a distorted electrode.", "r²SCAN+rVV10": 0.83, "PBEsol": 0.66, "LDA": 0.63, "RPBE": 0.7, "TASK": 1.05}], "agreement": {"margin": 0.05, "all methods": {"on_each_member's_sign": {"agree": 3, "disagree": 0}, "on_each_pair's_order": {"agree": 3, "disagree": 0}}, "PBEsol against r²SCAN+rVV10": {"on_each_member's_sign": {"agree": 3, "disagree": 0}, "on_each_pair's_order": {"agree": 3, "disagree": 0}, "mean_difference": -0.187, "mean_absolute_difference_as_percent_of_the_mean_size": 18.4, "mean_absolute_difference_in_changes_between_members_as_percent_of_their_mean_size": 8.1}, "LDA against r²SCAN+rVV10": {"on_each_member's_sign": {"agree": 3, "disagree": 0}, "on_each_pair's_order": {"agree": 3, "disagree": 0}, "mean_difference": -0.23, "mean_absolute_difference_as_percent_of_the_mean_size": 22.6, "mean_absolute_difference_in_changes_between_members_as_percent_of_their_mean_size": 16.2}, "RPBE against r²SCAN+rVV10": {"on_each_member's_sign": {"agree": 3, "disagree": 0}, "on_each_pair's_order": {"agree": 3, "disagree": 0}, "mean_difference": -0.123, "mean_absolute_difference_as_percent_of_the_mean_size": 12.1, "mean_absolute_difference_in_changes_between_members_as_percent_of_their_mean_size": 10.8}, "TASK against r²SCAN+rVV10": {"on_each_member's_sign": {"agree": 3, "disagree": 0}, "on_each_pair's_order": {"agree": 3, "disagree": 0}, "mean_difference": 0.283, "mean_absolute_difference_as_percent_of_the_mean_size": 27.9, "mean_absolute_difference_in_changes_between_members_as_percent_of_their_mean_size": 43.2}}}, {"quantity": "the upward polarisation in the film's middle, as a share of the bulk's at the same strain, after relaxing from the upward state", "methods_and_checks": ["Each is a shorted, periodic stack at 0 K, relaxed in r²SCAN+rVV10 in VASP from one domain, with interfaces that the learned potential PET-MAD proposed. The other methods are single points on that structure. The electrodes are strained onto the film, by amounts and in cells that can differ between members. An alloy is one ordered arrangement. A stack with an electrode of pure Fe, Co or Ni has collinear spin, and any other has no spin, even if it's magnetic. The barriers' changes on switching also miss our mark. Eight are a mean of 0.7 eV (130%) from measured ones, which is worse than guessing no change. SrRuO₃'s screening length on BaTiO₃ is 2.1 and 3.4 times two measured ones. An electrode twice as thick moved two stacks' changes by 0.05 eV (14 and 10%). Faces of nearly the same energy can have very different barriers, and the search can miss a lower one. Between HfO₂, Hf₀.₅Zr₀.₅O₂ and ZrO₂ on one electrode, beyond the usual shift between those films, 30% of the barriers differed by over 0.25 eV (14% of their mean), and the worst by 2.5 eV, which can reverse the change on switching. So such a difference may come from the face that was found, and not from the film or electrode."], "members": [{"member": "HfO₂", "note": "Its cell has 79 Å², with an electrode strained by up to 3%. It has doubts on a distorted electrode.", "r²SCAN+rVV10": 1.11}, {"member": "Hf₀.₅Zr₀.₅O₂", "note": "Its cell has 79 Å², with an electrode strained by up to 3%. It has doubts on a distorted electrode.", "r²SCAN+rVV10": 1.12}, {"member": "ZrO₂", "note": "Its cell has 80 Å², with an electrode strained by up to 2%. It has doubts on a distorted electrode.", "r²SCAN+rVV10": 1.14}]}, {"quantity": "the top electrode's electron barrier with the polarisation pointing away from it, less that with it pointing towards it, in eV", "methods_and_checks": ["Each is a shorted, periodic stack at 0 K, relaxed in r²SCAN+rVV10 in VASP from one domain, with interfaces that the learned potential PET-MAD proposed. The other methods are single points on that structure. The electrodes are strained onto the film, by amounts and in cells that can differ between members. An alloy is one ordered arrangement. A stack with an electrode of pure Fe, Co or Ni has collinear spin, and any other has no spin, even if it's magnetic. A barrier is the distance from the Fermi level to the film's band edge, extrapolated to its outermost cations along the straight line of the electrostatic potential at its middle's atoms, whose slope is the field. In a polar (001) fluorite that line is fitted with a tail from each face, which falls to 31% a plane, so its field is the one that the middle would have without the faces' distortions. A cubic electrode on a perovskite starts from one registry in both polarities, and otherwise each polarity has its own lowest interfaces. A change in their bonding can outweigh the imperfect screening, and reverse the sign. The barriers' changes on switching also miss our mark. Eight are a mean of 0.7 eV (130%) from measured ones, which is worse than guessing no change. SrRuO₃'s screening length on BaTiO₃ is 2.1 and 3.4 times two measured ones. An electrode twice as thick moved two stacks' changes by 0.05 eV (14 and 10%). Faces of nearly the same energy can have very different barriers, and the search can miss a lower one. Between HfO₂, Hf₀.₅Zr₀.₅O₂ and ZrO₂ on one electrode, beyond the usual shift between those films, 30% of the barriers differed by over 0.25 eV (14% of their mean), and the worst by 2.5 eV, which can reverse the change on switching. So such a difference may come from the face that was found, and not from the film or electrode."], "members": [{"member": "HfO₂", "note": "Its cell has 79 Å², with an electrode strained by up to 3%. It has doubts on a distorted electrode.", "r²SCAN+rVV10": -0.85, "PBEsol": -0.79, "LDA": -0.79, "RPBE": -0.81, "TASK": -0.92}, {"member": "Hf₀.₅Zr₀.₅O₂", "note": "Its cell has 79 Å², with an electrode strained by up to 3%. It has doubts on a distorted electrode.", "r²SCAN+rVV10": -0.83, "PBEsol": -0.76, "LDA": -0.76, "RPBE": -0.79, "TASK": -0.93}, {"member": "ZrO₂", "note": "Its cell has 80 Å², with an electrode strained by up to 2%. It has doubts on a distorted electrode.", "r²SCAN+rVV10": -0.76, "PBEsol": -0.69, "LDA": -0.69, "RPBE": -0.72, "TASK": -0.84}], "agreement": {"margin": 0.05, "all methods": {"on_each_member's_sign": {"agree": 3, "disagree": 0}, "on_each_pair's_order": {"agree": 2, "disagree": 0, "too_close_to_tell": 1}}, "PBEsol against r²SCAN+rVV10": {"on_each_member's_sign": {"agree": 3, "disagree": 0}, "on_each_pair's_order": {"agree": 2, "disagree": 0, "too_close_to_tell": 1}, "mean_difference": 0.0667, "mean_absolute_difference_as_percent_of_the_mean_size": 8.2, "mean_absolute_difference_in_changes_between_members_as_percent_of_their_mean_size": 11.1}, "LDA against r²SCAN+rVV10": {"on_each_member's_sign": {"agree": 3, "disagree": 0}, "on_each_pair's_order": {"agree": 2, "disagree": 0, "too_close_to_tell": 1}, "mean_difference": 0.0667, "mean_absolute_difference_as_percent_of_the_mean_size": 8.2, "mean_absolute_difference_in_changes_between_members_as_percent_of_their_mean_size": 11.1}, "RPBE against r²SCAN+rVV10": {"on_each_member's_sign": {"agree": 3, "disagree": 0}, "on_each_pair's_order": {"agree": 2, "disagree": 0, "too_close_to_tell": 1}, "mean_difference": 0.04, "mean_absolute_difference_as_percent_of_the_mean_size": 4.9, "mean_absolute_difference_in_changes_between_members_as_percent_of_their_mean_size": 0.0}, "TASK against r²SCAN+rVV10": {"on_each_member's_sign": {"agree": 3, "disagree": 0}, "on_each_pair's_order": {"agree": 2, "disagree": 0, "too_close_to_tell": 1}, "mean_difference": -0.0833, "mean_absolute_difference_as_percent_of_the_mean_size": 10.2, "mean_absolute_difference_in_changes_between_members_as_percent_of_their_mean_size": 33.3}}}, {"quantity": "the top electrode's effective screening length, in Å", "methods_and_checks": ["Each is a shorted, periodic stack at 0 K, relaxed in r²SCAN+rVV10 in VASP from one domain, with interfaces that the learned potential PET-MAD proposed. The other methods are single points on that structure. The electrodes are strained onto the film, by amounts and in cells that can differ between members. An alloy is one ordered arrangement. A stack with an electrode of pure Fe, Co or Ni has collinear spin, and any other has no spin, even if it's magnetic. A barrier is the distance from the Fermi level to the film's band edge, extrapolated to its outermost cations along the straight line of the electrostatic potential at its middle's atoms, whose slope is the field. In a polar (001) fluorite that line is fitted with a tail from each face, which falls to 31% a plane, so its field is the one that the middle would have without the faces' distortions. The effective screening length is ε₀ times the barrier's change on switching, over the displacement field's. A cubic electrode on a perovskite starts from one registry in both polarities, and otherwise each polarity has its own lowest interfaces. A change in their bonding can outweigh the imperfect screening, and reverse the sign. The barriers' changes on switching also miss our mark. Eight are a mean of 0.7 eV (130%) from measured ones, which is worse than guessing no change. SrRuO₃'s screening length on BaTiO₃ is 2.1 and 3.4 times two measured ones. An electrode twice as thick moved two stacks' changes by 0.05 eV (14 and 10%). Faces of nearly the same energy can have very different barriers, and the search can miss a lower one. Between HfO₂, Hf₀.₅Zr₀.₅O₂ and ZrO₂ on one electrode, beyond the usual shift between those films, 30% of the barriers differed by over 0.25 eV (14% of their mean), and the worst by 2.5 eV, which can reverse the change on switching. So such a difference may come from the face that was found, and not from the film or electrode."], "members": [{"member": "HfO₂", "note": "Its cell has 79 Å², with an electrode strained by up to 3%. It has doubts on a distorted electrode.", "r²SCAN+rVV10": -0.06}, {"member": "Hf₀.₅Zr₀.₅O₂", "note": "Its cell has 79 Å², with an electrode strained by up to 3%. It has doubts on a distorted electrode.", "r²SCAN+rVV10": -0.058}, {"member": "ZrO₂", "note": "Its cell has 80 Å², with an electrode strained by up to 2%. It has doubts on a distorted electrode.", "r²SCAN+rVV10": -0.053}]}, {"quantity": "the field along the polarisation, in MV/cm", "methods_and_checks": ["Each is a shorted, periodic stack at 0 K, relaxed in r²SCAN+rVV10 in VASP from one domain, with interfaces that the learned potential PET-MAD proposed. The other methods are single points on that structure. The electrodes are strained onto the film, by amounts and in cells that can differ between members. An alloy is one ordered arrangement. A stack with an electrode of pure Fe, Co or Ni has collinear spin, and any other has no spin, even if it's magnetic. A barrier is the distance from the Fermi level to the film's band edge, extrapolated to its outermost cations along the straight line of the electrostatic potential at its middle's atoms, whose slope is the field. In a polar (001) fluorite that line is fitted with a tail from each face, which falls to 31% a plane, so its field is the one that the middle would have without the faces' distortions. A cubic electrode on a perovskite starts from one registry in both polarities, and otherwise each polarity has its own lowest interfaces. A change in their bonding can outweigh the imperfect screening, and reverse the sign. The barriers' changes on switching also miss our mark. Eight are a mean of 0.7 eV (130%) from measured ones, which is worse than guessing no change. SrRuO₃'s screening length on BaTiO₃ is 2.1 and 3.4 times two measured ones. An electrode twice as thick moved two stacks' changes by 0.05 eV (14 and 10%). Faces of nearly the same energy can have very different barriers, and the search can miss a lower one. Between HfO₂, Hf₀.₅Zr₀.₅O₂ and ZrO₂ on one electrode, beyond the usual shift between those films, 30% of the barriers differed by over 0.25 eV (14% of their mean), and the worst by 2.5 eV, which can reverse the change on switching. So such a difference may come from the face that was found, and not from the film or electrode."], "members": [{"member": "HfO₂", "note": "Its cell has 79 Å², with an electrode strained by up to 3%. It has doubts on a distorted electrode.", "r²SCAN+rVV10": 4.85, "PBEsol": 4.5, "LDA": 4.49, "RPBE": 4.62, "TASK": 5.23}, {"member": "Hf₀.₅Zr₀.₅O₂", "note": "Its cell has 79 Å², with an electrode strained by up to 3%. It has doubts on a distorted electrode.", "r²SCAN+rVV10": 4.73, "PBEsol": 4.31, "LDA": 4.35, "RPBE": 4.48, "TASK": 5.3}, {"member": "ZrO₂", "note": "Its cell has 80 Å², with an electrode strained by up to 2%. It has doubts on a distorted electrode.", "r²SCAN+rVV10": 4.29, "PBEsol": 3.93, "LDA": 3.93, "RPBE": 4.07, "TASK": 4.74}], "agreement": {"margin": 0.3, "all methods": {"on_each_member's_sign": {"agree": 3, "disagree": 0}, "on_each_pair's_order": {"agree": 2, "disagree": 0, "too_close_to_tell": 1}}, "PBEsol against r²SCAN+rVV10": {"on_each_member's_sign": {"agree": 3, "disagree": 0}, "on_each_pair's_order": {"agree": 2, "disagree": 0, "too_close_to_tell": 1}, "mean_difference": -0.377, "mean_absolute_difference_as_percent_of_the_mean_size": 8.1, "mean_absolute_difference_in_changes_between_members_as_percent_of_their_mean_size": 12.5}, "LDA against r²SCAN+rVV10": {"on_each_member's_sign": {"agree": 3, "disagree": 0}, "on_each_pair's_order": {"agree": 2, "disagree": 0, "too_close_to_tell": 1}, "mean_difference": -0.367, "mean_absolute_difference_as_percent_of_the_mean_size": 7.9, "mean_absolute_difference_in_changes_between_members_as_percent_of_their_mean_size": 3.6}, "RPBE against r²SCAN+rVV10": {"on_each_member's_sign": {"agree": 3, "disagree": 0}, "on_each_pair's_order": {"agree": 2, "disagree": 0, "too_close_to_tell": 1}, "mean_difference": -0.233, "mean_absolute_difference_as_percent_of_the_mean_size": 5.0, "mean_absolute_difference_in_changes_between_members_as_percent_of_their_mean_size": 5.4}, "TASK against r²SCAN+rVV10": {"on_each_member's_sign": {"agree": 3, "disagree": 0}, "on_each_pair's_order": {"agree": 2, "disagree": 0, "too_close_to_tell": 1}, "mean_difference": 0.467, "mean_absolute_difference_as_percent_of_the_mean_size": 10.1, "mean_absolute_difference_in_changes_between_members_as_percent_of_their_mean_size": 33.9}}}]}